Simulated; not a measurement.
{"formula": "AgSO4", "space_group": "C2/c", "property": "relaxed structure and formation energy", "method": {"name": "r²SCAN", "program": "dft", "known_error": "On oxides and halides in our tests, it missed measured formation enthalpies by 0.07 eV per atom and volumes by 1% on average. Its competing phases and elements may have used any of our builds. Put on one zero, their energies agreed within 0.13 meV per atom in nine of ten, but about one magnetic run in fifty ended in another state."}, "notes": ["A learned potential took the relaxation's first steps, and DFT finished it. No distortion of lower symmetry was looked for, except any that an order of spins or orbitals brings, so the crystal may be unstable against one.", "The hull is built from a list of measured and predicted phases of these elements, in the same method. Most of those were relaxed by a learned potential and then loosely by DFT, which in a few left the potential's cell as it was.", "In our tests the cohesive energies of 22 transition metals missed by 0.4 eV per atom on average, and a compound carries its elements' errors in proportion.", "A label such as Ag1 counts that element's sites, in the structure's order.", "The formation energy is relative to fcc Ag, orthorhombic S₈ and O₂ molecules.", "The relaxed crystal is itself among the listed phases, one from the Materials Project.", "r²SCAN can choose the wrong magnetic order, or give one to a crystal that really has none."], "caution": "Some of these results are doubtful; see the notes after them.", "structure": {"cell": {"a": 13.017, "b": 13.772, "c": 9.507, "beta": 132.32}, "sites": [["Ag", "4a", 0, 0, 0], ["Ag", "4b", 0, 0.5, 0], ["Ag", "4c", 0.25, 0.25, 0], ["Ag", "4d", 0.25, 0.25, 0.5], ["S", "8f", 0.0285, 0.2356, 0.0556], ["S", "8f", 0.2294, 0.4764, 0.96], ["O", "8f", 0.0589, 0.2621, 0.9362], ["O", "8f", 0.0839, 0.1378, 0.1418], ["O", "8f", 0.0946, 0.3052, 0.2153], ["O", "8f", 0.1243, 0.2415, 0.5734], ["O", "8f", 0.133, 0.4282, 0.7718], ["O", "8f", 0.155, 0.4589, 0.4906], ["O", "8f", 0.1696, 0.0402, 0.5195], ["O", "8f", 0.1962, 0.1019, 0.894]], "relaxed_in": "r²SCAN", "before_relaxation": {"source": "a calculated one from the Materials Cloud three-dimensional crystals database, as copied in the data set Massive Atomic Diversity", "space_group": "C2/c", "cell": {"a": 12.979, "b": 13.955, "c": 9.506, "beta": 131.45}, "sites": [["Ag", "4a", 0, 0, 0], ["Ag", "4b", 0, 0.5, 0], ["Ag", "4c", 0.25, 0.25, 0], ["Ag", "4d", 0.25, 0.25, 0.5], ["S", "8f", 0.0309, 0.2319, 0.0614], ["S", "8f", 0.2235, 0.4742, 0.9501], ["O", "8f", 0.0602, 0.2555, 0.9379], ["O", "8f", 0.0815, 0.1347, 0.1461], ["O", "8f", 0.0991, 0.3017, 0.2199], ["O", "8f", 0.1213, 0.242, 0.5666], ["O", "8f", 0.1281, 0.4267, 0.7627], ["O", "8f", 0.1496, 0.4605, 0.4821], ["O", "8f", 0.1744, 0.0374, 0.5283], ["O", "8f", 0.2053, 0.1041, 0.9062]]}}, "values": {"formation_energy_eV_per_atom": -1.013, "energy_above_hull_meV_per_atom": 0, "cohesive_energy_eV_per_atom": 3.88, "band_gap_eV": 0.55, "gap_is_direct": false, "least_direct_gap_eV": 0.63, "density_g_per_cm3": 4.3, "volume_Å3_per_atom": 13.13, "magnetic_order": "ferrimagnetic", "kind_of_order_is_decided_in_this_method": true, "net_moment_μB_per_formula_unit": 0.0, "dimensions_of_bonding": 3, "is_polar": false, "nearest_neighbours_Å": {"S–O": 1.48, "Ag–O": 2.13}, "neighbours": {"Ag1 and Ag2": "4 O at 2.15 to 2.16 Å [AgO₄ square, angles 83 to 97°]", "Ag3 and Ag4": "6 O (4 at 2.13 to 2.17 and 2 at 2.93 to 2.96 Å) [AgO₄ square, angles 81 to 99°; more O from 3.11 Å]", "S1 and S2": "4 O at 1.48 to 1.49 Å", "O1, O3, O4, O6, O7 and O8": "1 S at 1.48 to 1.49 Å and 1 Ag at 2.13 to 2.17 Å (S–O–Ag 116 to 129°)", "O2 and O5": "1 S at 1.48 to 1.49 Å and 2 Ag (1 at 2.15 and 1 at 2.93 to 2.96 Å)"}, "shortest_distances_of_other_pairs_Å": {"Ag–S": 3.13}, "lowest_mixture_of_other_formulas": [{"formula": "Ag2S2O7", "space_group": "P-1", "share_of_atoms": 0.917, "formation_energy_eV_per_atom": -1.082, "structure_is_from": "the Materials Project"}, {"formula": "O2", "space_group": "C2/m", "share_of_atoms": 0.083, "formation_energy_eV_per_atom": -0.028, "structure_is_from": "the Materials Project"}], "energy_above_that_mixture_meV_per_atom": -19}, "notes_on_the_results": {"notes": ["Through their 4 O, Ag1 and Ag2 each share corners with 2 Ag (Ag–O–Ag 148 to 151°) and 4 S. Through their 6 O, Ag3 and Ag4 each share edges with 2 S, and corners with 2 Ag (Ag–O–Ag 148 to 151°) and 2 S. Through its 4 O, each S shares an edge with 1 Ag, and corners with 3 Ag.", "Another structure of this formula, one from the Materials Project in space group P-1, lies 5 meV per atom above the crystal, which counts as a tie, and its volume is about 4% larger.", "Its opposed Ag moments are equal, as in an antiferromagnet, and it counts as ferrimagnetic only because no symmetry relates their sites.", "The band gap runs from the top of the valence bands at Γ in the spin of the negative moments to the bottom of the conduction bands at a point near k = (0.5, 0.06, 0.13) in the other. The least direct gap within one spin lies at the zone-boundary point k = (0.5, 0.5, 0). Here k is in the reciprocal axes of the conventional cell.", "Without a U, the gap in r²SCAN of a compound with moments on an open d shell can be several times too narrow."]}, "run_times": {"relaxation_and_ground_state": ["The learned potential PET-MAD, first guess at the structure, which DFT may not use (48 atoms): 20 s on 4 vCPUs (Intel Xeon).", "r²SCAN single point (48 atoms, 16 k-points, spin-polarised): 53 s on 16 vCPUs (AMD EPYC).", "r²SCAN relaxation, 3 runs (48 atoms, spin-polarised): from 26 s (3×3×3 k-mesh, 5 steps) to 60 s (4×4×4 k-mesh, 6 steps) on 16 vCPUs (AMD EPYC), summing to 2.0 min.", "r²SCAN single point, 67 runs: from 15 s (48 atoms, 48 k-points, light settings) to 77 s (96 atoms, 30 k-points, spin-polarised, light settings) on 16 vCPUs (AMD EPYC), summing to 42 min.", "r²SCAN single point with band energies, 2 runs (48 atoms, 4×4×4 k-mesh, spin-polarised): 75 s (bands at 76 k-points) and 88 s (bands at 74 k-points) on 16 vCPUs (AMD EPYC).", "Together these used 13 vCPU-hours."]}}